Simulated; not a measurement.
{"formula": "Pb3FeF9·H2O", "space_group": "P-1", "property": "magnetocrystalline anisotropy and orbital moments", "method": {"name": "r²SCAN with spin–orbit coupling, in the projected form, by second variation", "program": "dft", "known_error": "On insulators with first-row d³ or high-spin d⁵ ions in our tests, it missed the measured anisotropy by up to 0.35 meV per magnetic atom. On eight of those in the DFT code, second variation missed by up to 0.13 meV, which was half of that crystal's measured value, and gave the wrong sign for one with a tiny anisotropy. r²SCAN has no unique form for spins that can tilt. On 60 random magnets with small cells, in the DFT code but with older PAW data and coarser k-meshes, the spin–orbit part in its multicollinear form, which we trust less, differed from the projected form's by a median of 21%, and had the other sign for 6. In the projected form, second variation came within 10% of self-consistent runs for 56 of the 58 of those that had both."}, "notes": ["With so heavy an element, second variation can be a third off a self-consistent result.", "The anisotropy is for 0 K, and includes the dipolar energy. We haven't tested the orbital moments against measurements.", "An element's sites are numbered as they come in the structure.", "The remaining notes are on the crystal's structure and ground state.", "In our tests on five chlorides and bromides, the gap in r²SCAN with a U was up to 1.5 eV too narrow. We have tested no fluoride, whose gap may be several eV too narrow.", "r²SCAN+U can choose the wrong magnetic order, or give one to a crystal that really has none."], "caution": "Some of these results are doubtful; see the notes after them.", "values": {"anisotropy_constant_MJ_per_m3": 0.042, "anisotropy_energy_meV_per_magnetic_atom": 0.056, "easy_axis": "[1 −0.10 −0.12]", "hard_axis": "[−0.16 1 −0.32]", "direction_is_clear_of_the_known_error": false, "orbital_moments_μB": {"spins along [1 −0.10 −0.12]": {"Fe": 0.012}, "spins along [0.52 1 0.59]": {"Fe": 0.012}}}, "structure": {"cell": {"a": 5.738, "b": 5.906, "c": 12.831, "alpha": 98.15, "beta": 95.46, "gamma": 90.72}, "sites": [["Pb", "2i", 0.1959, 0.3894, 0.1385], ["Pb", "2i", 0.2103, 0.9913, 0.3865], ["Pb", "2i", 0.2984, 0.5488, 0.6166], ["Fe", "2i", 0.2895, 0.1123, 0.8115], ["O", "2i", 0.164, 0.7267, 0.0136], ["H", "2i", 0.1226, 0.8491, 0.0678], ["H", "2i", 0.3256, 0.7588, 1.0017], ["F", "2i", -0.0126, 0.7415, 0.4928], ["F", "2i", 0.0181, 0.0199, 0.1712], ["F", "2i", 0.1046, 0.3741, 0.7746], ["F", "2i", 0.2694, 0.3616, 0.3287], ["F", "2i", 0.2312, 0.9837, 0.6604], ["F", "2i", 0.353, 0.2338, 0.9567], ["F", "2i", 0.4427, 0.7315, 0.2302], ["F", "2i", 0.4378, 0.8292, 0.828], ["F", "2i", 0.4937, 0.7466, 0.491]], "relaxed_in": "r²SCAN+U (U = 2.5 eV on Fe)", "starting_structure": "a measured one from the Crystallography Open Database"}, "ground_state": {"method": "r²SCAN+U", "program": "dft", "energy_above_hull_meV_per_atom": 0, "magnetic_order": "antiferromagnetic"}, "notes_on_the_results": {"notes": ["In the calculated order, spins are parallel out to 5.74 Å, and opposed in all of the Fe–Fe pairs at 5.91 Å and in none at 6.40 Å. The real crystal's pattern can be another.", "Spin–orbit coupling is added to the collinear state by second variation. In r²SCAN the spin moments within atomic spheres are Fe ±3.98, F2 ±0.08, F3 ±0.09, F5 ±0.08, F6 ±0.12, F7 ±0.10, F8 ±0.12 μB. This calculation leaves out the U, so its moments and gap differ from the ground state's. Without spin–orbit coupling, and on a rough k-mesh, the gap is about 2.4 eV.", "The easiest direction comes out as [1 −0.10 −0.12]. Spins along [0.52 1 0.59] cost 0.056 meV per magnetic atom more, and along [−0.16 1 −0.32], the hardest, 0.061. The barrier between the first two is K = 0.042 MJ/m³. In our tests on insulators semilocal functionals have missed by as much as this K, so which direction is easiest is in some doubt.", "In meV per magnetic atom, the energy along [0.52 1 0.59] less that along [1 −0.10 −0.12] is made of +0.0347 from spin–orbit coupling in second variation and +0.0216 from the dipolar fields between the atoms (without a sample's shape). Half the change in each element's spin–orbit energy is Pb +0.0192, Fe +0.0075, O +0.0000, H +0.0000, F +0.0079. That splits what two elements cause together equally between them, and would add up to the first part if second order were exact.", "Orbital moments are means over a site's atoms, projected on orthogonalised (Löwdin) atomic orbitals, in second variation, and positive where parallel to the atom's spin.", "The dipolar part is summed over the spin density of the run without spin–orbit coupling. It leaves out each atom's field on itself, taking an atom to be all the points that lie nearest to it. With touching spheres as the atoms, it would be +0.0239 meV per magnetic atom, in place of +0.0216.", "In its projected form, r²SCAN sees the spin density only along the direction that is being tested, so a tilt of the spins away from that direction has no exchange field.", "The finest k-mesh has 96 points, with a smearing of 0.05 eV. The directions are compared by their free energies at that smearing. The PAW data and the cutoff, of 627 eV, are the defaults of the DFT code."]}, "run_times": {"this_property": ["r²SCAN single point (64 atoms, 12 k-points, spin-polarised): 22 s on 16 vCPUs (Intel Xeon).", "NumPy and SciPy, dipolar sum over the spin density: 27 s on 16 vCPUs (Intel Xeon).", "r²SCAN single point with force-theorem magnetic anisotropy, continued from the converged state, 2 runs (64 atoms, 12 k-points, spin-polarised): 2.1 min and 5.6 min (96-point k-mesh for the non-self-consistent bands) on 16 vCPUs (Intel Xeon).", "Together these used 2.3 vCPU-hours."]}}